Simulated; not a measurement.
{"formula": "Sc2AgAl9", "space_group": "P4/mmm", "property": "Bader charges", "method": {"name": "r²SCAN, with Bader's analysis of the density", "program": "our DFT code", "known_error": "In our tests on over 100 crystals, our DFT code's and VASP's mean charges of an element differed by 0.01 e in the median, and by about 0.3 e at most, in perchlorates, where our DFT code's match a calculation with all the electrons."}, "notes": ["Sites are numbered by element in the order of the structure's list, and are given only where an element's atoms differ by 0.05 e or more.", "A Bader charge is not an oxidation state: in a salt it's usually smaller, and in an alloy it also counts how the atoms share the space.", "Our own script averages the atoms' charges, and gives any maximum of the density on a bond between two like atoms of a non-metal or metalloid to those atoms.", "Electrons between the atoms, as in an electride, count as an atom's unless the density has a maximum there."], "structure": {"cell": {"a": 4.07, "c": 12.238}, "sites": [["Sc", "2g", 0, 0, 0.3331], ["Ag", "1a", 0, 0, 0], ["Al", "1c", 0.5, 0.5, 0], ["Al", "2e", 0, 0.5, 0.5], ["Al", "2h", 0.5, 0.5, 0.3333], ["Al", "4i", 0, 0.5, 0.1624]], "relaxed_in": "r²SCAN", "starting_structure": "a calculated one from the Alexandria database"}, "values": {"mean_charges_e": {"Sc": 1.26, "Ag": -1.02, "Al": -0.17}, "charges_of_unlike_sites_e": {"Al1": -0.12, "Al2": -0.44, "Al3": -0.34, "Al4": 0.05}, "mean_basin_volumes_Å3": {"Sc": 11.6, "Ag": 21.4, "Al": 17.6}}, "ground_state": {"method": "r²SCAN", "program": "our DFT code", "energy_above_hull_meV_per_atom": 57, "magnetic_order": "none"}, "run_times": {"this_property": ["Our DFT code, r²SCAN single point with Bader charges (12 atoms, 432 k-points): 19 s on 4 vCPUs (AMD EPYC)."]}}